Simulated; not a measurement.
{"formula": "AgMn4S8", "space_group": "F-43m", "property": "optical response and colour of a metal", "method": {"name": "r²SCAN", "program": "dft", "known_error": "In our tests on 21 metals, its reflectance near 633 nm missed the measured one by 4 percentage points in the median, but by 19 to 28 in copper, TiN and AuAl₂, and in an earlier test by 38 in VN."}, "notes": ["The spectrum is that of independent particles, without local fields or spin–orbit coupling. The free electrons' damping isn't calculated, but taken as 0.1 eV. The transitions between bands are smeared by 0.1 eV, and their lifetimes, which would smooth peaks and dips, are left out.", "A reflectance is a flat surface's at normal incidence, and the colour is that of its mirror reflection in daylight. They and ε are means over polarisations. The film is free-standing and has that mean ε, and the sunlight is AM1.5G. The sphere is far smaller than the wavelength, and a value for a range is a mean over photon energy. The dip is the lowest clear local minimum from 390 to 750 nm, and its place is only rough.", "These are the figures of the magnetic order that is given, and can change much with that order. The plasma energy and colour can be far off if the moments are false.", "The lowest plasmon is taken as the first energy at which ε₁ rises through zero with an ε₂ under 2, or under 5 if that zero is sharp. The strongest peak of energy loss can lie far higher. Over 8 eV ε₁ often grazes zero, so the plasmon can be many eV wide, and another zero could have counted. Its energy hasn't been tested against measurement.", "The remaining notes are on the crystal's structure and ground state.", "Without a U, r²SCAN can turn an insulating sulfide or selenide with moments into a metal, as r²SCAN did GaV₄S₈ in our tests, though most such metals had no gap in HSE06 either.", "r²SCAN can give a metal moments that are too large, or that the real one lacks, and can choose the wrong order."], "structure": {"cell": {"a": 9.974}, "sites": [["Ag", "4a", 0, 0, 0], ["Mn", "16e", 0.3788, 0.3788, 0.3788], ["S", "16e", 0.1393, 0.1393, 0.1393], ["S", "16e", 0.6163, 0.6163, 0.6163]], "relaxed_in": "r²SCAN", "starting_structure": "a calculated one from the Alexandria database"}, "values": {"unscreened_plasma_energy_of_free_electrons_eV": 2.05, "lowest_plasmon_eV": 20.21, "interband_onset_eV": null, "reflectance_percent": {"450 nm": 37, "550 nm": 34, "633 nm": 37, "650 nm": 38}, "permittivity_at_633_nm": {"ε1": 4.7, "ε2": 10}, "dip_in_reflectance": {"wavelength_nm": 540, "reflectance_percent": 34}, "interband_ε2": {"0.5 eV": 5.7, "0.75 eV": 8.9, "1 eV": 14, "1.25 eV": 12, "1.5 eV": 14, "2 eV": 9.9, "3 eV": 12, "5 eV": 5.9}, "colour_CIELAB": {"L*": 66, "a*": 3, "b*": -2, "C*": 4}, "sunlight_absorbed_by_an_opaque_piece_percent": 61, "daylight_through_a_10_nm_film_percent": 42, "absorption_of_a_small_sphere_in_water_um2_per_um3": {"400 to 700 nm": 15, "700 to 1350 nm": 6.1}, "mean_interband_ε2_from_800_to_2500_nm": 11}, "ground_state": {"method": "r²SCAN", "program": "dft", "energy_above_hull_meV_per_atom": 20, "magnetic_order": "ferromagnetic"}, "notes_on_the_results": {"notes": ["The mean ε₁ first rises through zero at 0.50 eV, but with an ε₂ of 8.9 that is too damped to count as a plasmon. The lowest zero that is sharp, or has little loss, is the plasmon at 20.21 eV.", "Up to 8 eV, the mean ε₂ of the transitions between bands has local peaks of 14 at 1.4 eV, 12 at 3.0 eV and 6.1 at 4.9 eV. It is already over 1 at 0.3 eV, the lowest energy that is looked at, so no onset is given. A clear window, in which it stays under 1 just above the plasmon, is looked for only where the plasmon lies under 5 eV.", "Between 0.5 and 5 eV, a small sphere of it in water absorbs with its most prominent peak at 4.28 eV, where its cross-section for each volume is 55 μm² per μm³ and ε is 0.53 + 5.3i. The sphere's plasmon needs ε₁ near −3.5 and a small ε₂."]}, "run_times": {"this_property": ["r²SCAN single point with independent-particle optics (13 atoms, 432 k-points, 165 bands, k·p interpolation between the k-points, spin-polarised): 2.5 min on 4 vCPUs (AMD EPYC)."]}}